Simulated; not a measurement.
{"formula": "Cs2PuSe3", "space_group": "C2/c", "property": "orbital make-up of the electronic states", "method": {"name": "r²SCAN+rVV10, with Löwdin's projections of the states", "program": "our DFT code", "known_error": "In our tests on 61 crystals, our DFT code and VASP agreed within 0.05 eV on a centre and 1 point on a share nine times in ten, but another choice of orbitals often changes a share by 10 to 60% of itself, and typically moves a centre by 0.1 eV, or by 0.3 for an early metal's d and 0.7 for a metal's p."}, "notes": ["Our DFT code projects the states on free atoms' orbitals, made orthogonal by Löwdin's method, and our own script averages over energy, so counts and shares are approximate.", "A shell's centre is the mean energy of the middle 80% of its filled states, over all its element's atoms, and its marks are the means around their 10% and 90% points. Its count includes its share of the bonds, so a formally empty shell has one too.", "Energies are from the valence-band top, and states are counted down to −12 eV, or −17 for Cs 5p, Pu 6d and Se 4p. A shell may have gaps between its marks, so its centre is a mean and needn't be a level. Weight in a distant band can pull a mark far out, and the centre too.", "In reality the 5f states of Pu are much changed by spin–orbit coupling and by correlation, which are left out, so their figures are only a rough guide.", "The shares of the highest filled and the lowest empty state are means over any states that are degenerate with them. Those within 0.3 eV can differ, since a flatter band nearby can outweigh that state.", "The rest of the states lies in shells that aren't named, such as most elements' outer s, or in no orbital, as between the atoms. Most metals' empty p shells aren't projected on, so their neighbours' counts and shares take in part of that weight.", "The empty d shell of Cs isn't projected on, so the other atoms' shares take in part of that weight.", "The d shell of Pu is wide enough to take in part of the neighbours' states, so its weight in the filled states can be too high.", "These states are calculated without spin–orbit coupling, which would split Cs 5p and Se 4p.", "The remaining notes are on the crystal's structure and ground state.", "A partly filled 5f shell has several states in r²SCAN, and a calculation can end in one that is up to 0.1 eV per atom above the lowest, with another gap and another ranking of the magnetic orders.", "r²SCAN puts the filled 5f levels of plutonium too high and the empty ones too low, so the real gap may be much wider than r²SCAN's.", "r²SCAN+rVV10 can choose the wrong magnetic order, or give one to a crystal that really has none."], "caution": "The crystal's structure or ground state is in some doubt; see the notes after the results.", "values": {"filled_shells": {"Cs 5p": {"electrons_per_atom": 6.0, "centre_eV": -8.29, "lower_mark_eV": -8.5, "upper_mark_eV": -8.1}, "Pu 6d": {"electrons_per_atom": 2.5, "centre_eV": null, "lower_mark_eV": null, "upper_mark_eV": -1.0}, "Pu 5f": {"electrons_per_atom": 5.0, "centre_eV": -1.47, "lower_mark_eV": -2.3, "upper_mark_eV": -0.6}, "Se 4p": {"electrons_per_atom": 4.7, "centre_eV": -1.48, "lower_mark_eV": -2.6, "upper_mark_eV": -0.7}}, "shares_within_0.3_eV_of_the_valence_band_top_percent": {"Se 4p": 58, "Pu 5f": 36, "Pu 6d": 3, "the rest": 3}, "shares_within_0.3_eV_of_the_conduction_band_bottom_percent": {"Pu 5f": 82, "Se 4p": 14, "Pu 6d": 2, "the rest": 2}, "shares_of_the_highest_filled_state_percent": {"Se 4p": 53, "Pu 5f": 42, "Pu 6d": 3, "the rest": 2}, "shares_of_the_lowest_empty_state_percent": {"Pu 5f": 97, "Se 4p": 2, "the rest": 1}, "other_spins_edge_below_the_valence_band_top_eV": 0.52, "other_spins_edge_above_the_conduction_band_bottom_eV": 1.36, "top_and_bottom_have_opposite_spins": false}, "structure": {"cell": {"a": 13.154, "b": 9.506, "c": 7.701, "beta": 94.47}, "sites": [["Cs", "8f", 0.1561, 0.1619, 0.2037], ["Pu", "4e", 0, 0.5794, 0.25], ["Se", "4e", 0, 0.8563, 0.25], ["Se", "8f", 0.1402, 0.4692, 0.5004]], "relaxed_in": "r²SCAN+rVV10", "starting_structure": "a calculated one from the Alexandria database"}, "ground_state": {"method": "r²SCAN+rVV10", "program": "our DFT code", "energy_above_hull_meV_per_atom": 97, "magnetic_order": "ferromagnetic", "kind_of_order_is_decided_in_this_method": false}, "notes_on_the_results": {"notes": ["Part of Pu 6d lies far down, among the s bands, which pull its lower mark down to −11.7 eV, and can pull its centre too, which comes out at −3.32 eV, so neither is given as a value.", "The highest energy at which Cs 5p holds most of the states is −8.10 eV, and the next band begins 4.80 eV above that.", "The remaining notes are on the crystal's structure and ground state.", "The ground state's moments on plutonium are the spins alone, without the orbital moments that spin–orbit coupling brings. The real moments on plutonium, and their order, may be quite different, or they may vanish.", "The magnetic order is undecided, since an order that lay near or below parallel spins in rougher runs has no final run on this structure.", "A distortion to a lower symmetry strains the crystal by up to 0.8% and shifts atoms by up to 0.03 Å, which is averaged out in the structure that is given."]}, "run_times": {"this_property": ["Our DFT code, r²SCAN+rVV10 single point with density of states (24 atoms, 48 k-points, 224-point k-mesh for the density of states, spin-polarised): 5.5 min on 16 vCPUs (AMD EPYC)."]}}